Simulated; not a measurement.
{"title": "Br₂ breaking the Ge–Ge back bond of (*Ge)₃GeH, on Ge(111), with one H on each top Ge atom", "sort": "cleavage of a back bond", "process": "chemical etching, by neutral molecules or atoms in a vacuum, with no ions, light or solvent", "equation": "(*Ge)₃GeH + Br₂(g) → (*Ge)₂GeHBr + *GeBr", "notation": "A star marks an atom that is bound to the rest of the solid, a dot a dangling bond, and (g) one molecule or atom in the gas.", "surface": "Ge(111), with one H on each top Ge atom.", "molecules": ["Br₂, bromine"], "series": [{"series": "A molecule breaks one of a surface atom's bonds (the proton's relay: none; the surface: Ge(111), with one H on each top Ge atom; the site: 1; the bond: to *Ge (a back bond); the atom's end groups: H; the atom's bonds to the solid: 3)", "what_changes": "the etchant", "here": "Br₂"}, {"series": "A molecule breaks one of a surface atom's bonds (the etchant: Br₂; the proton's relay: none; the surface: Ge(111), with one H on each top Ge atom; the site: 1; the bond: to *Ge (a back bond); the atom's bonds to the solid: 3)", "what_changes": "the atom's end groups", "here": "H"}, {"series": "A molecule breaks one of a surface atom's bonds (the etchant: Br₂; the proton's relay: none; the atom's end groups: H; the atom's bonds to the solid: 3; the kind of bond: one to the solid)", "what_changes": "the surface and its site, and where an atom has unlike bonds the one that breaks", "here": "Ge(111), with one H on each top Ge atom; site 1; (*Ge)₃GeH; bond to *Ge (a back bond)"}], "method": {"slab": "The slab was cut from the bulk crystal, with 3 bilayers and an H-capped back. The lowest bilayer and its H are held. For this record DFT relaxed all but the 27 held atoms of the slab's 72 (Ge₅₄H₁₈), in a periodic cell of 12.00 by 12.00 Å at 120° (1.25 nm²) that is 25 Å high. The cell's sides and the held atoms' places were set beforehand, with our DFT code, another plane-wave PAW code.", "dft": "Plane-wave PAW DFT in VASP 6.6.1, with a cutoff of 500 eV, a 2×2 mesh of k-points shifted from Γ by 0.5 and 0.5 of a step, Gaussian smearing of 0.01 eV and a dipole correction. Each gas is one molecule in a box, at the same cutoff. The PAW datasets are VASP's Br_GW, Ge_GW, Ge_d and H_GW, whose projectors are applied in real space on slabs. Of an element's two, the one with the d shell as valence is for its atoms in the bonds that the search named, those that leave, those bound to N, O or F before the step, and a gas's. Structures were converged on r²SCAN+rVV10's own forces, to 0.03 eV/Å unless a doubt says otherwise, by our optimiser, in which a learned potential only chooses the next point. Each energy is then a single point from a fresh start, with its total moment held at a whole number. Where a closed shell on a slab had orbitals that polarise easily, or a narrow gap, a start with opposed moments was tried too, and a triplet if that won, if the gap was narrow or, in r²SCAN+rVV10, if one atom had filled and empty levels close together. A molecule with a small gap was tried at other total moments. Other methods began from r²SCAN+rVV10's moments, and on a slab kept an open shell's total. The lowest state is given, and that search can miss a lower one. The values in HSE06-D3(BJ), rev-vdW-DF2 and RPBE are such single points on r²SCAN+rVV10's structures, and not those methods' own minima or saddles. RPBE has no dispersion term, so can put a state that dispersion binds, as it does a large adsorbed molecule, far too high. Short launches in RPBE start each run, seed its spins, and print the charges of r²SCAN+rVV10's orbitals, which they then hold still. Their energies and forces, of which VASP can warn, aren't used. HSE06's exact exchange is on VASP's coarser grid (PRECFOCK = Fast), which by an estimate puts about 1% of such cases off by 0.02 to 0.05 eV, or over 10% of a small value.", "search": "Paths were searched with the potential PET-MAD (PET-MAD-S 1.6, learned from r²SCAN without spin), with D3(BJ) added. From 3 choices of reacting atoms it relaxed 80 poses with the bonds half made, tried to climb from 5 of them to saddles, and drove the bonds from 26 other starts, and found 0 paths. A path, or another reaction altogether, may exist. Beside those counts, a second search from 25 new starts, with another learned potential, offered DFT no further path. Paths that begin after some other reaction were refused. That was so for 16 of the first search's tries, so another reaction may come first. Products with no other broken bond were also sought from every side of the bond. A further try sought open lines along which to lead the etchant to the bond, but none looked promising in PET-MAD, so DFT followed none.", "zero_point_terms": "They are harmonic, from the vibrations of 12 atoms at and around the reacting bonds, with all the others held. DFT's are from central differences of 0.03 Å, which soften the turning of an X–H, so that a free H₂'s or HF's reads up to about 200i cm⁻¹. "}, "known_errors": ["Where 17 saddles from the same search were set against experiments, mostly for small molecules on silicon and metals, r²SCAN+rVV10's energy from the gas was off by 0.38 eV on average (70% of their mean size), and too low in 16. Against seven measured activation energies of eliminations from silanes, halodisilanes and germanes in the gas, r²SCAN+rVV10 with zero-point terms was off by 0.18 eV on average (8%), and missed our mark on the changes between like reactions (0.28 eV off, or about 100% of their mean size). On those molecules ωB97M-V (7%) and CCSD(T) (5%) met our marks. The highest step of one atom's removal didn't predict the measured activation energies of eight whole etches of Si and SiO₂, and missed our mark. Three of those, all by halogens or their atoms, had a stage for which no path to a stable product was found, and the other five were off by 0.8 eV on average (about 80%). These checks, and any counts of repeated searches, are from calculations in our DFT code, another code. The quickest 26 of 28 steps that were searched afresh in both codes had the same sort of outcome, though in one a search found only a part of the path. Their r²SCAN+rVV10 barriers and other energies differed by a mean 0.018 eV (under 2%), and by at most 0.05 eV but for two reaction energies (0.13 and 0.28 eV), whose searches probably found different products. The other 2 weren't compared.", "In a random 44 steps with a whole barrier, a harder search from another seed moved that by a mean 0.04 eV (3%), and lowered no highest saddle by over 0.05 eV, but in two it found only a barrier 0.3 or 0.5 eV (5 or 48%) higher. Of eight with a partial or stray path, it lowered one by 1.05 eV (75% of those barriers' mean). Of 11 with no barrier, it gave a saddle in one. ", "Energies are electronic ones, extrapolated to no smearing, with no zero-point, thermal or entropy terms and no spin–orbit coupling. They hold for this slab and coverage, and the slab's size wasn't varied for this case."], "doubts": ["In this step both of the molecule's halves form new bonds. A step in which one atom is taken and the rest escapes as a radical wasn't searched, and may be easier.", "Some of these results are doubtful; see the notes after them."], "reacting_bonds": {"mechanism_searched": "The reacting Ge atom gains Br, and the Ge atom from which it parts gains Br.", "where_the_product's_search_began": "directly", "bonds_to_form": ["Ge46–Br73", "Ge39–Br74"], "bonds_to_break": ["Br73–Br74", "Ge46–Ge39"]}, "outcome": "No path for this step was found, so the barrier is unknown. The search ended thus: “The search with the potential found no path.” The product is the lowest that a separate search with the potential found, relaxed by DFT.", "values": [{"quantity": "barrier", "definition": "No path was found.", "eV": null}, {"quantity": "reaction energy, with further reactions", "definition": "The energy of the surface after the step less that of the reactants apart. It's negative where the step releases energy. It isn't that of the equation as written, since other bonds have changed too (in the surface after the step, Ge30–Ge39 parted).", "eV": {"r²SCAN+rVV10": -0.13, "HSE06-D3(BJ)": -0.1, "rev-vdW-DF2": -0.36, "RPBE": 0.34}, "agreement": "The slab's 3 methods with dispersion agree on the sign, and span 0.26 eV, or 200% of r²SCAN+rVV10's value. RPBE, without dispersion, has the opposite sign to r²SCAN+rVV10.", "zero_point_term_to_add_eV": {"r²SCAN+rVV10": 0.02}}], "states": {"about": "All of these are r²SCAN+rVV10's, unless a key names another method. An atom's number is its place in the cell, and a bonded neighbour is any atom within about 1.3 times the sum of the covalent radii, which at a saddle can be a mere contact. Energies count from the surface before the step, with any arriving gas far away. Stiff vibrations are the harmonic ones above 1300 cm⁻¹, of the atoms around the reacting bonds alone. A slab's gap and edges are those of the whole thin slab at its k-points, surface states and underside included, so they aren't the material's own. Those points omit Γ, so they can overstate even the slab's gap, and serve only to compare states. Where a molecule has no bound empty level, its LUMO is a state of its box. The dipole is the whole cell's, and is positive where its positive end is on top. Bader's charges are left out where their basins were doubtful, and on a slab with covalent bonds between like atoms, where their signs can mislead. Hirshfeld's are on another scale, and are usually several times smaller. ", "in_order": [{"state": "the surface before the step", "is": "a minimum", "lengths_Å": {"Ge46–Ge39": 2.44}, "stiff_vibrations_per_cm": [2039, 2061, 2065], "bonded_neighbours_Å": {"Ge39": "Ge46 2.44, Ge54 2.44, Ge48 2.44, Ge30 2.44", "Ge46": "H64 1.54, Ge40 2.44, Ge39 2.44, Ge37 2.44"}, "hirshfeld_charges_e": {"Ge39": 0.0, "Ge46": 0.06}, "gap_eV": {"r²SCAN+rVV10": 1.49, "HSE06-D3(BJ)": 1.82}, "band_edges_from_the_vacuum_eV": {"r²SCAN+rVV10": {"highest_filled": -4.69, "lowest_empty": -3.21}, "HSE06-D3(BJ)": {"highest_filled": -4.86, "lowest_empty": -3.04}}, "dipole_e_Å": 0.0}, {"state": "the arriving gas", "is": "a molecule of Br₂", "lengths_Å": {"Br73–Br74": 2.29}, "bonded_neighbours_Å": {"Br73": "Br74 2.29", "Br74": "Br73 2.29"}, "hirshfeld_charges_e": {"Br73": 0.0, "Br74": 0.0}, "homo_lumo_gap_eV": {"r²SCAN+rVV10": 2.64, "HSE06-D3(BJ)": 3.7}}, {"state": "the surface after the step", "is": "a minimum", "energy_eV": -0.13, "lengths_Å": {"Ge46–Br73": 2.49, "Ge39–Br74": 2.38, "Br73–Br74": 3.51, "Ge46–Ge39": 3.96}, "stiff_vibrations_per_cm": [2027, 2050, 2051], "bonded_neighbours_Å": {"Ge39": "Br74 2.38, Br73 2.50, Ge48 2.45, Ge54 2.45", "Ge46": "H64 1.55, Ge37 2.42, Ge40 2.43, Br73 2.49", "Br73": "Ge46 2.49, Ge39 2.50", "Br74": "Ge39 2.38"}, "hirshfeld_charges_e": {"Ge39": 0.17, "Ge46": 0.12, "Br73": 0.03, "Br74": -0.13}, "gap_eV": {"r²SCAN+rVV10": 1.16, "HSE06-D3(BJ)": 1.53}, "band_edges_from_the_vacuum_eV": {"r²SCAN+rVV10": {"highest_filled": -4.75, "lowest_empty": -3.59}, "HSE06-D3(BJ)": {"highest_filled": -4.92, "lowest_empty": -3.39}}, "dipole_e_Å": 0.02, "other_bonds_since_the_reactants": "Ge39–Br73 formed, and Ge30–Ge39 parted"}]}, "structures": {"about": "Positions in Å of the reacting groups and the atoms that hold them, with the vacuum along +z. The minima and saddles are r²SCAN+rVV10's. The slab is periodic in its plane, so two bonded atoms may be printed a cell apart.", "the surface before the step": "Ge30 3.99 4.62 11.62; Ge37 2.00 8.09 14.05; Ge39 4.00 4.63 14.06; Ge40 6.00 8.09 14.05; Ge46 4.00 6.93 14.84; Ge48 6.00 3.47 14.84; Ge54 2.00 3.47 14.84; H64 4.00 6.93 16.38", "the surface after the step": "Ge30 4.01 4.62 12.08; Ge37 1.92 8.11 14.00; Ge39 4.01 3.82 15.76; Ge40 6.10 8.11 14.00; Ge46 4.01 7.73 15.17; Ge48 6.30 3.30 15.06; Ge54 1.72 3.30 15.06; H64 4.01 8.78 16.30; Br73 4.00 6.01 16.96; Br74 4.01 2.60 17.80"}, "notes_on_the_results": {"doubts": ["By the surface after the step, Ge30–Ge39 parted too. The equation doesn't show that, and the energies include it.", "In the surface after the step Br73 bridges Ge39 and Ge46, which the equation doesn't show."]}, "run_times": ["search for the step's paths with the learned potential PET-MAD and D3(BJ), 2 runs (74 atoms): 1,180 to 3,504 s each on 16 vCPUs (AMD EPYC).", "starts for a second search with the learned potential PET-MAD and D3(BJ), 2 runs (74 atoms): 140 to 238 s each on 8 vCPUs (AMD EPYC).", "searches for saddles and their ends with a learned potential, and not DFT, 2 runs (74 atoms): 46 to 135 s each on one shared H100.", "search for the lowest product with the learned potential PET-MAD and D3(BJ) (74 atoms): 175 s on 16 vCPUs (AMD EPYC).", "single points on a second search's paths with the learned potential PET-MAD and D3(BJ) (74 atoms): 62 s on 4 vCPUs (AMD EPYC).", "search for open lines to the bond with the learned potential PET-MAD and D3(BJ) (74 atoms): 388 s on 16 vCPUs (AMD EPYC).", "search for an intact product with the learned potential PET-MAD and D3(BJ) (74 atoms): 340 s on 16 vCPUs (AMD EPYC).", "single points of a molecule or a capped cluster in HSE06-D3(BJ), ωB97M-V, r²SCAN+rVV10, in a triple-zeta basis, in PySCF (2 atoms): 13 s on 8 vCPUs (Intel Xeon).", "CCSD(T) of a molecule or a capped cluster in a triple-zeta basis, with MP2 in a quadruple-zeta one, in PySCF (2 atoms): 15 s on 8 vCPUs (AMD EPYC)."]}